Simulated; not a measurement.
{"formula": "Y2Fe3B6", "space_group": "Cmmm", "property": "plasma frequency and Fermi velocity", "method": {"name": "r²SCAN", "program": "The DFT code and BoltzTraP2 26.3.1", "known_error": "In our tests on 28 metals, its plasma frequencies missed the measured ones by 13% in the median and were mostly too high, most of all in the magnets Fe and FeSn, at 1.7 and 2.6 times the measured."}, "notes": ["BoltzTraP2 interpolated the bands from 1780 irreducible k-points. The sums over the Fermi surface are at 300 K, without spin–orbit coupling. The plasma frequency is Drude's, unscreened. All electrons are taken to have one mean free path λ, which isn't calculated. Correlations that make electrons heavier are left out.", "These are the figures of the magnetic order that is given, and can change much with that order.", "The remaining notes are on the crystal's structure and ground state.", "r²SCAN puts the magnetic metals Cr, Fe and Co too low in energy beside many of their compounds, so one that has been made can seem unstable, most of all where that element is among its competing phases.", "r²SCAN can give a metal moments that are too large, or that the real one lacks, and can choose the wrong order."], "values": {"plasma_frequency_eV": 2.17, "rms_fermi_velocity_1e5_m_per_s": 2.57, "resistivity_times_mean_free_path_1e-16_ohm_m2": 28.5, "lowest_plasma_frequency_eV": 2.02, "highest_plasma_frequency_eV": 2.26, "resistivity_times_mean_free_path_along_best_axis_1e-16_ohm_m2": 27.5, "resistivity_times_mean_free_path_along_worst_axis_1e-16_ohm_m2": 30.2}, "structure": {"cell": {"a": 7.62, "b": 8.949, "c": 3.481}, "sites": [["Y", "4i", 0, 0.2151, 0], ["Fe", "2c", 0.5, 0, 0.5], ["Fe", "4g", 0.292, 0, 0], ["B", "4h", 0.1195, 0, 0.5], ["B", "8q", 0.2345, 0.3469, 0.5]], "relaxed_in": "r²SCAN", "starting_structure": "a calculated one from the Alexandria database"}, "ground_state": {"method": "r²SCAN", "program": "dft", "energy_above_hull_meV_per_atom": 29, "magnetic_order": "antiferromagnetic"}, "notes_on_the_results": {"notes": ["The plasma frequency is 2.26 eV along c, 2.22 along b and 2.02 along a, with a root mean square of 2.17. On their own k-mesh, these sums have 0.29 states per eV and atom at the Fermi level.", "The resistivity times λ is 27.5 × 10⁻¹⁶ Ω m² along b, 28.0 along c and 30.2 along a, with a harmonic mean of 28.5."]}, "run_times": {"this_property": ["r²SCAN single point with band energies, 11 runs (22 atoms, 378 k-points, spin-polarised): from 34 s (bands at 90 k-points) to 63 s (bands at 445 k-points) on 16 vCPUs (AMD EPYC), summing to 9.1 min.", "BoltzTraP2, band interpolation and Boltzmann transport, 4 runs (22 atoms, 20 bands): from 4 s (248 irreducible k-points) to 15 s (1,780 irreducible k-points) on 4 vCPUs (Intel Xeon), summing to 30 s.", "Together these used 2.5 vCPU-hours."]}}